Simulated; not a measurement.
{"formula": "Fe6Ga2B", "space_group": "P-62m", "property": "surface energy and work function", "of": {"face": "(1 0 -1 0)", "termination": "Fe, with Ga at 0.15 Å beneath it as cut"}, "method": {"name": "r²SCAN on a slab", "program": "dft", "known_error": "In our r²SCAN tests on four faces of Fe and Ni, work functions were 0.25 to 1.0 eV too low, and Fe's mean surface energy matched measurement; other magnets' are untested."}, "notes": ["The slab was started in the crystal's magnetic order, and no other was tried at the face.", "The surface stress is rough: in our test on one face of a metal, it went from 0.8 to 1.9 N/m with the mesh and the thickness.", "The moments are sizes, for each element's outermost atoms, however deep those lie. Each is within a sphere whose radius is about 0.4 of its atom's shortest bond, so a change in that bond at the face changes the value by that alone.", "The cut breaks 32.0 Fe–Ga (2.50 to 2.53 Å) and 21.4 Fe–Fe (2.96 Å) bonds per nm², for the two new faces together.", "The slab is bare and stoichiometric. A learned potential (PET-OMat) chose its cut and starting positions, from which r²SCAN relaxed it. A reconstruction may have been missed, and no other thickness was tried.", "The remaining notes are on the crystal's structure and ground state.", "r²SCAN puts the magnetic metals Cr, Fe and Co too low in energy beside many of their compounds, so one that has been made can seem unstable, most of all where that element is among its competing phases.", "r²SCAN can give a metal moments that are too large, or that the real one lacks, and can choose the wrong order."], "structure": {"cell": {"a": 6.432, "c": 2.912}, "sites": [["Fe", "3f", 0.2397, 0, 0], ["Fe", "3g", 0.6399, 0, 0.5], ["Ga", "2c", "1/3", "2/3", 0], ["B", "1b", 0, 0, 0.5]], "relaxed_in": "r²SCAN", "starting_structure": "a calculated one from the Alexandria database", "slab": {"atoms": 18, "thickness_A": 11.1, "surface_cell": {"a": 2.91, "b": 6.43, "gamma": 90.0}}}, "values": {"surface_energy_J_per_m2": 1.82, "work_function_eV": 4.58, "tensile_surface_stress_averaged_over_directions_N_per_m": 2.2, "outer_atoms_move_out_from_slab_middle_A": {"Fe": -0.1}, "moment_within_spheres_of_topmost_atoms_μB": {"Fe": 2.89}, "their_moment_within_spheres_in_the_crystal_μB": {"Fe": 2.7}}, "ground_state": {"method": "r²SCAN", "program": "dft", "energy_above_hull_meV_per_atom": 21, "magnetic_order": "ferromagnetic"}, "run_times": {"this_property": ["The learned potential PET-OMat, first guess at the structure, which DFT may not use (9 atoms): 8 s on 4 vCPUs (Intel Xeon).", "The learned potential PET-OMat, screening and relaxations of candidate slabs, 3 runs (at most 96 atoms): from 40 s (1 face) to 3.9 min (10 faces) on 16 vCPUs (AMD EPYC), summing to 6.2 min.", "r²SCAN relaxation in a fixed cell (18 atoms, 78 k-points, spin-polarised, cell with vacuum, 5 steps): 57 s on 16 vCPUs (AMD EPYC).", "r²SCAN relaxation in a fixed cell (36 atoms, 52 k-points, spin-polarised, cell with vacuum, 6 steps): 8 s on one H100 GPU.", "r²SCAN single point, 3 runs (spin-polarised): from 2.6 min (9 atoms, 1,995 k-points) to 5.8 min (18 atoms, 171 k-points, cell with vacuum) on 4 vCPUs, summing to 11 min.", "r²SCAN single point (36 atoms, 95 k-points, spin-polarised, cell with vacuum): 2.4 min on 16 vCPUs (Intel Xeon).", "r²SCAN relaxation in a fixed cell, 2 runs (36 atoms, spin-polarised, cell with vacuum, 5 steps): 79 s (36 k-points) and 85 s (52 k-points) on 16 vCPUs.", "r²SCAN single point, 3 runs (spin-polarised): from 15 s (9 atoms, 1,863 k-points) to 2.1 min (36 atoms, 81 k-points, cell with vacuum) on 16 vCPUs, summing to 3.7 min.", "Together these used 5.0 vCPU-hours and 8 s of an H100.", "These runs were for 4 cuts of its faces together."]}}